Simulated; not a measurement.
{"property": "adsorption energy", "adsorbate": "SiMe3(NEt2)", "adsorbate_name": "(diethylamino)trimethylsilane", "adsorbate_formula": "C7H19NSi", "surface": "bare Cu₂O(111)", "series": ["Adsorption of trimethylsilyl compounds, Me3SiX, on bare Cu₂O(111), changing the group X", "Adsorption of SiMe3(NEt2) on bare oxides, changing the oxide"], "definition": "The energy of the slab with one adsorbate, less those of the relaxed clean slab and the free adsorbate, so that a negative one means binding. It has no zero-point, thermal or spin–orbit term.", "method": "Plane-wave PAW DFT, with a dipole correction and Gaussian smearing of 0.01 eV, extrapolated to none. r²SCAN+rVV10 relaxed the slabs at a cutoff of 570 eV with the Γ point. rev-vdW-DF2, RPBE-D3, HSE06-D3 and ωB97M-V are self-consistent single points on those structures, at 510 eV (570 for ωB97M-V). D3 is the dftd3 library's, with zero damping for RPBE and Becke–Johnson damping for HSE06. The free adsorbate is in a box, at Γ, relaxed from a conformer that the learned potential OrbMol chose. The DFT code's cutoffs are the middle of a smooth edge, and its single points have its search for lower electronic states. The slab's runs have no spin, and that with the adsorbate was tested for a magnetic state.", "slab": "The slab was cut from the bulk crystal, with 4 trilayers, of which the lowest 2 are held. Its back is bare and relaxed. Its cell has 32 O and 64 Cu, and one adsorbate on one side, which is 0.81 per nm².", "search": "The learned potential PET-MAD with D3 and another learned potential proposed poses from 240 starts and 48 further moves. DFT took a few steps in 10 trials, and went on to relax 5. The search was for the whole molecule, and didn't look for its reactions, whose products may lie much lower. Starts were put in contact, so a barrier may lie between the gas and a structure here.", "known_errors": "Against 25 measured energies of small molecules on bare MgO, TiO₂ and ZnO, r²SCAN+rVV10 passed our check. It missed them by 0.12 eV on average (20% of their mean), always binding too strongly, and changes between like cases by 0.08 eV (23%). The other methods' errors in the energies were 9% in rev-vdW-DF2, 17% in RPBE-D3, 24% in HSE06-D3 and 19% in ωB97M-V. None of those adsorbates had Si, so this case counts as unchecked. In 76 adsorptions of molecules on silicon and, less often, its oxide and nitride, mostly weak ones, the mean differences from our values corrected to CCSD(T) were 8% (0.05 eV) for r²SCAN+rVV10, 10% for rev-vdW-DF2, 12% for ωB97M-V, 15% for RPBE-D3 and 17% for HSE06-D3. In 70 random cases, two searches that were at least as thorough as this one differed by over 0.05 eV in five (by up to 1.2 eV, or about 50%), and in a sixth only one of them found a minimum with the molecule whole. So a lower structure is missed in a few per cent or more. In 25 cases, 1.3 to 2 times the area moved the energy by 0.02 eV on average (1%), and 0.19 at most. In 27 cases on nine crystalline faces, a slab half as thick again moved it by 0.01 eV on average (1%) and 0.08 at most, but on rutile TiO₂(110) the thickness moved it by up to 0.3 eV (12%).", "notes": ["This is the stoichiometric face, whose singly bonded Cu have sunk sideways, 1.6 Å from their sites, and move easily. A face without them may be more stable, and wasn't tried.", "The energies here count from a higher, metastable form."], "adsorption_energy_eV": {"r²SCAN+rVV10": -1.6, "rev-vdW-DF2": -1.33, "RPBE-D3": -1.8, "HSE06-D3": -1.69, "ωB97M-V": -1.64}, "agreement": "The 5 functionals agree on the sign. They span 0.47 eV, or 29% of r²SCAN+rVV10's value.", "log10_of_the_desorption_rate_per_s": {"about": "Only an estimate, which takes the binding energy for the barrier. Its prefactor of 1e16 per second is assumed, and could be off by two or three powers of ten. Each 0.1 eV of error in the energy is about another, and r²SCAN+rVV10 mostly binds too strongly, so the true rate is probably higher, and may lie outside the range. A reaction may come first.", "150 °C": {"r²SCAN+rVV10": -3, "range_over_the_functionals": [-5, 0]}, "300 °C": {"r²SCAN+rVV10": 2, "range_over_the_functionals": [0, 4]}}, "in_r²SCAN+rVV10": {"geometry": {"about": "A bond here is a distance within 0.4 Å of the sum of two covalent radii, or 0.3 Å with H.", "binding": "Its N is bonded to 1 Cu of the surface.", "bonds_to_the_surface": {"adsorbate N (which had bonds to 2 C and 1 Si) to surface Cu (which had bonds to 1 O)": {"ang": [2.01], "bond_index_ICOBI": [0.35]}}, "height_of_its_lowest_N_over_the_outermost_O_ang": 1.92, "its_most_changed_bonds_free_and_adsorbed_ang": {"Si–N": [[1.728, 1.838]], "C–N": [[1.454, 1.506], [1.457, 1.508]], "Si–C": [[1.877, 1.859], [1.872, 1.862], [1.868, 1.877]]}, "angles_free_and_adsorbed_deg": {"at its bonded N": [[114.7, 119.6, 123.7], [107.9, 110.6, 111.1]]}, "largest_move_in_the_slab_but_for_H_ang": {"Cu": 1.53}, "shortest_distance_to_its_periodic_images_ang": 5.5}, "parts_of_the_energy_eV": {"straining_the_slab": 0.74, "straining_the_adsorbate": 0.42, "between_its_periodic_images_without_the_slab": -0.01, "joining_the_two_in_those_shapes": -2.75}, "rVV10's_term_within_the_whole_eV": -0.66, "bader_charges_e": {"net_on_the_adsorbate's_atoms": 0.11, "at_its_closest_bonds_before_and_after": {"adsorbate N (which had bonds to 2 C and 1 Si)": [-1.53, -1.39], "surface Cu (which had bonds to 1 O)": [0.32, 0.56]}}, "dipole_of_the_free_adsorbate_debye": 0.35, "shift_of_the_vacuum_level_on_adsorption_eV": -1.28, "other_relaxed_structures": [{"binding": "Its N is bonded to 1 Cu of the surface.", "closest_bonds": ["adsorbate N (which had bonds to 2 C and 1 Si) to surface Cu (which had bonds to 1 O), 2.01 Å"], "energy_from_the_same_zero_eV": -1.57}, {"binding": "1 of its H is bonded to 1 Cu of the surface.", "closest_bonds": ["adsorbate H (which had bonds to 1 C) to surface Cu (which had bonds to 1 O), 1.71 Å"], "energy_from_the_same_zero_eV": -1.09}], "structure": {"about": "In Å, from the slab's nearest atom, with z along the outward normal.", "cell_ang": [[11.965, 0.0, 0.0], [-5.982, 10.362, 0.0], [0.0, 0.0, 30.0]], "adsorbate": ["Si -0.09 -1.41 2.97", "C -1.50 -2.42 2.31", "H -1.17 -3.09 1.51", "H -2.35 -1.85 1.95", "H -1.85 -3.06 3.13", "C 1.44 -2.48 2.99", "H 1.86 -2.64 2.00", "H 2.24 -2.09 3.63", "H 1.15 -3.46 3.39", "C -0.53 -0.93 4.73", "H 0.20 -0.29 5.22", "H -0.57 -1.86 5.31", "H -1.50 -0.46 4.81", "C 2.18 0.91 3.53", "C 1.68 0.53 2.14", "N 0.24 0.11 2.00", "C -0.62 1.25 2.46", "C -2.11 1.02 2.25", "H 3.23 1.21 3.43", "H 1.64 1.76 3.95", "H 2.15 0.08 4.24", "H 1.82 1.40 1.49", "H 2.30 -0.28 1.74", "H -0.43 1.43 3.52", "H -0.31 2.13 1.91", "H -2.31 0.72 1.22", "H -2.52 0.25 2.90", "H -2.64 1.95 2.43"], "nearest_atoms_of_the_slab": ["Cu 0.00 0.00 0.00", "O -0.10 3.25 0.05", "O 2.79 -1.95 0.04", "Cu -3.62 0.45 -0.71", "Cu 1.41 2.48 -0.55", "O -3.57 -1.22 -0.04", "Cu 2.98 -0.28 -0.67", "O -0.55 -3.05 -0.92", "Cu -2.09 -2.05 -0.70", "Cu 1.17 -2.46 -0.59", "O 2.96 1.55 -0.94", "Cu -0.54 -4.83 -0.45", "O -3.46 2.29 -0.92", "Cu -1.72 2.85 -0.68", "Cu 4.23 2.80 -0.49", "Cu 4.30 -2.75 -0.53", "Cu -4.82 -2.38 -0.56", "Cu 1.86 -4.82 -0.83", "O -0.52 -6.49 0.25", "Cu 0.04 4.93 -0.58", "O -0.20 0.25 -1.87"]}}, "orbital_levels_from_the_vacuum_eV": {"about": "A thin slab's edges differ from a thick crystal's, and may be those of either face. An empty level within 1.2 eV of the vacuum is left out.", "r²SCAN+rVV10": {"clean_slab_over_the_whole_zone": {"highest_filled": -5.16, "lowest_empty": -4.29}, "free_adsorbate": {"highest_filled": -4.85}, "with_the_adsorbate_on_the_mesh": {"highest_filled": -3.92, "lowest_empty": -3.02, "shares_of_those_on_the_adsorbate": [0.0, 0.01]}}, "HSE06": {"clean_slab_over_the_whole_zone": {"highest_filled": -5.8, "lowest_empty": -3.76}, "free_adsorbate": {"highest_filled": -5.54}, "with_the_adsorbate_on_the_mesh": {"highest_filled": -4.57, "lowest_empty": -2.54, "shares_of_those_on_the_adsorbate": [0.01, 0.02]}}}, "runs_below": "They are those on the slab with its adsorbate, and any that ran out of memory. The references' had like inputs, and are left out with their warnings. The first steps were stopped after six on purpose, which the DFT code can call a failure.", "run_times": ["relaxations with a learned potential, and not DFT (124 atoms): 57 s on one shared H100.", "search for poses with the learned potential PET-MAD-S 1.6.0 and D3 (124 atoms): 1,431 s on 16 vCPUs (AMD EPYC).", "r²SCAN+rVV10 first steps from several poses in the DFT code, 3 runs (124 atoms): 221 to 522 s each on 8 vCPUs (AMD EPYC).", "r²SCAN+rVV10 relaxation, 5 runs (124 atoms): 50 to 237 s each on 8 vCPUs (AMD EPYC, Intel Xeon).", "r²SCAN+rVV10 single point, 2 runs (124 atoms): 780 to 796 s each on 8 vCPUs (Intel Xeon).", "run in the DFT code that needed more memory, 2 runs: 216 to 525 s each on 8 vCPUs (AMD EPYC).", "r²SCAN+rVV10 single point (124 atoms): 250 s on 16 vCPUs (Intel Xeon).", "rev-vdW-DF2 and RPBE single points (124 atoms): 144 s on 8 vCPUs (Intel Xeon).", "HSE06 single point (124 atoms): 2,052 s on 8 vCPUs (Intel Xeon).", "ωB97M-V single point (124 atoms): 1,093 s on 16 vCPUs (AMD EPYC)."]}